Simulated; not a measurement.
{"formula": "Fr2NiBr5", "space_group": "I4mm", "property": "orbital make-up of the electronic states", "method": {"name": "r²SCAN+U+rVV10 (U = 2.4 eV on Ni), with Löwdin's projections of the states", "program": "our DFT code", "known_error": "In our tests on eleven compounds of Cr to Ni, VASP's U, which acts on other orbitals than our DFT code's, gave the d states 1 to 9 points more of the valence edge, in one made the lowest empty state another band's, and moved the d states' centre up by up to 0.4 eV and the anion's p down by up to 0.6 in the five where those were compared, while another choice of orbitals often changes a share by 10 to 60% of itself."}, "notes": ["Our DFT code projects the states on free atoms' orbitals, made orthogonal by Löwdin's method, and our own script averages over energy, so counts and shares are approximate.", "A shell's centre is the mean energy of the middle 80% of its filled states, over all its element's atoms, and its marks are the means around their 10% and 90% points. Its count includes its share of the bonds, so a formally empty shell has one too.", "Energies are from the valence-band top, and states are counted down to −12 eV, or −17 for Br 4p. A shell may have gaps between its marks, so its centre is a mean and needn't be a level. Weight in a distant band can pull a mark far out, and the centre too.", "The U lowers the filled states of the shell that it acts on and raises the empty ones, so these figures depend on its size.", "The shares of the highest filled and the lowest empty state are means over any states that are degenerate with them. Those within 0.3 eV can differ, since a flatter band nearby can outweigh that state.", "The rest of the states lies in shells that aren't named, such as most elements' outer s, or in no orbital, as between the atoms. Most metals' empty p shells aren't projected on, so their neighbours' counts and shares take in part of that weight.", "These states are calculated without spin–orbit coupling, which would split Br 4p, and could mix or swap the make-up of the band edges.", "The remaining notes are on the crystal's structure and ground state.", "Nearly all the compounds of Fr from which the hull is built are copies of like elements' compounds, so a missing competing phase is likelier than usual.", "In our tests on five chlorides and bromides, the gap in r²SCAN with a U was up to 1.5 eV too narrow.", "With spin–orbit coupling a gap in r²SCAN+U+rVV10 is usually too narrow, so it needn't be nearer the real one than the gap without.", "r²SCAN+U+rVV10 can choose the wrong magnetic order, or give one to a crystal that really has none."], "caution": "The crystal's structure or ground state is in some doubt; see the notes after the results.", "values": {"filled_shells": {"Ni 3d": {"electrons_per_atom": 8.3, "centre_eV": -3.49, "lower_mark_eV": -4.7, "upper_mark_eV": -1.4}, "Br 4p": {"electrons_per_atom": 5.5, "centre_eV": -1.43, "lower_mark_eV": -3.5, "upper_mark_eV": -0.3}}, "shares_within_0.3_eV_of_the_valence_band_top_percent": {"Br 4p": 97, "Ni 3d": 2, "the rest": 2}, "shares_within_0.3_eV_of_the_conduction_band_bottom_percent": {"Br 4p": 84, "Ni 3d": 15, "the rest": 1}, "shares_of_the_highest_filled_state_percent": {"Br 4p": 100}, "shares_of_the_lowest_empty_state_percent": {"Br 4p": 83, "Ni 3d": 15, "the rest": 2}, "other_spins_edge_below_the_valence_band_top_eV": 0.04, "other_spins_edge_above_the_conduction_band_bottom_eV": 1.56, "top_and_bottom_have_opposite_spins": false}, "structure": {"cell": {"a": 7.588, "c": 10.429}, "sites": [["Fr", "4b", 0, 0.5, 0], ["Ni", "2a", 0, 0, 0.2153], ["Br", "2a", 0, 0, 0.9782], ["Br", "8c", 0.2221, 0.2221, 0.2513]], "relaxed_in": "r²SCAN+U+rVV10 (U = 2.4 eV on Ni)", "starting_structure": "a guess, made by putting other elements into another crystal's structure, with its cell estimated from like compounds, by learned potentials and a fit to DFT's volumes"}, "ground_state": {"method": "r²SCAN+U+rVV10", "program": "our DFT code", "energy_above_hull_meV_per_atom": 106, "magnetic_order": "ferromagnetic"}, "notes_on_the_results": {"notes": ["The remaining notes are on the crystal's structure and ground state.", "The electrons with a U may settle in several states, and this is the lowest that a search found in this cell."]}, "run_times": {"this_property": ["Our DFT code, r²SCAN+U+rVV10 single point with density of states (8 atoms, 6×6×6 k-mesh, 11×11×11 k-mesh for the density of states, spin-polarised): 51 s on 16 vCPUs (AMD EPYC)."]}}